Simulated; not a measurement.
{"formula": "Pb2B2S5", "space_group": "P4_12_12", "property": "effective masses", "method": {"name": "r²SCAN without spin–orbit coupling or phonons, as the bare bands' conductivity masses, averaged over each edge's carriers at 300 K", "program": "The DFT code and BoltzTraP2 26.3.1", "known_error": "Without spin–orbit coupling, masses in compounds of Tl, Pb, Bi, Po or At can be far off, and in our tests on two lead chalcogenides were about four times the measured ones or more."}, "notes": ["A carrier's mass is the harmonic mean over directions.", "The distance to the next band is the least at one k-point, among the states within 0.1 eV of the edge.", "Spin–orbit coupling on its heavy atoms can change the masses markedly.", "Coordinates of k are in the reciprocal axes of the conventional cell.", "The remaining notes are on the crystal's structure and ground state.", "Without spin–orbit coupling, the gap in r²SCAN of a compound of Pb, Bi or Po can be far wider than the real one, as it is in PbTe and Bi₂Te₃.", "With spin–orbit coupling a gap in r²SCAN is usually too narrow, so it needn't be nearer the real one than the gap without."], "caution": "The crystal's structure or ground state is in some doubt; see the notes after the results.", "structure": {"cell": {"a": 9.702, "c": 15.662}, "sites": [["Pb", "8b", 0.0491, 0.3537, 0.0876], ["Pb", "8b", 0.0575, 0.7663, 0.07], ["B", "8b", 0.068, 0.0942, 0.8157], ["B", "8b", 0.0741, 0.7718, 0.8192], ["S", "4a", 0.4016, 0.4016, 0], ["S", "4a", 0.7356, 0.7356, 0], ["S", "8b", 0.066, 0.934, 0.6098], ["S", "8b", 0.0717, 0.2515, 0.8885], ["S", "8b", 0.0737, 0.6157, 0.8955], ["S", "8b", 0.0947, 0.235, 0.2517]], "relaxed_in": "r²SCAN", "starting_structure": "a calculated one from the Materials Project"}, "values": {"electron_mass_mₑ": 0.67, "electron_masses_by_direction_mₑ": {"in the ab plane": 0.47, "along c": 3.8}, "electron_density_of_states_mass_mₑ": 2.1, "effective_density_of_conduction_states_at_300_K_per_cm3": 7.7e+19, "conduction_bottom_at": "X", "distance_to_the_next_conduction_band_eV": 0.0, "hole_mass_mₑ": 1.5, "hole_masses_by_direction_mₑ": {"in the ab plane": 1.1, "along c": 5.5}, "hole_density_of_states_mass_mₑ": 2.7, "effective_density_of_valence_states_at_300_K_per_cm3": 1.1e+20, "valence_top_at": "near k = (0, 0, 0.33)", "distance_to_the_next_valence_band_eV": 0.0}, "ground_state": {"method": "r²SCAN", "program": "dft", "energy_above_hull_meV_per_atom": 0, "magnetic_order": "none"}, "notes_on_the_results": {"notes": ["The remaining notes are on the crystal's structure and ground state.", "The ground state's band edges weren't searched for again with spin–orbit coupling, so its gap with that may be too wide."]}, "run_times": {"this_property": ["r²SCAN single point with band energies, 7 runs (72 atoms, 8 k-points): from 13 s (bands at 2 k-points) to 19 min (bands at 320 k-points) on 16 vCPUs, summing to 53 min.", "BoltzTraP2, band interpolation and Boltzmann transport (72 atoms, 13 bands, 370 irreducible k-points): 3 s on 4 vCPUs (AMD EPYC).", "Together these used 14 vCPU-hours."]}}